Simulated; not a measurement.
{"formula": "FePtAl2", "space_group": "P4/mmm", "property": "relaxed structure and formation energy", "method": {"name": "r²SCAN", "program": "our DFT code", "known_error": "On magnetic metals in our tests, it missed measured formation enthalpies by 0.08 eV per atom and volumes by 2% on average. Its competing phases and elements may have used any of our builds. Put on one zero, their energies agreed within 0.13 meV per atom in nine of ten, but about one magnetic run in fifty ended in another state."}, "notes": ["A learned potential took the relaxation's first steps, and DFT finished it. No distortion of lower symmetry was looked for, except any that an order of spins or orbitals brings, so the crystal may be unstable against one.", "The values with spin–orbit coupling rest on a further run, with no atom moved and the spins started along c. All the others leave it out. In our tests on six compounds, our DFT code and VASP differed by 0.01 eV per atom on average in the coupling's effect on the formation energy.", "The hull is built from a list of measured and predicted phases of these elements, in the same method. Most of those were relaxed by a learned potential and then loosely by DFT, which in a few left the potential's cell as it was.", "In our tests the cohesive energies of 22 transition metals missed by 0.4 eV per atom on average, and a compound carries its elements' errors in proportion.", "The states at the Fermi level are averaged over about 0.1 eV.", "The formation energy is relative to ferromagnetic bcc Fe, fcc Pt and fcc Al.", "r²SCAN puts the magnetic metals Cr, Fe and Co too low in energy beside many of their compounds, so one that has been made can seem unstable, most of all where that element is among its competing phases. In our tests, the formation energies of CoSb, Co₂P, Zr₂Co, HfCo₂, FeGe, FeSi and Cr₃Si lay about 0.1 to 0.2 eV per atom above measured ones, but those of Pt's alloys with Cr or Fe (CrPt₃, FePt, FePt₃ and Fe₃Pt) lay about as far below.", "r²SCAN can give a metal moments that are too large, or that the real one lacks, and can choose the wrong order."], "structure": {"cell": {"a": 3.994, "c": 3.394}, "sites": [["Fe", "1a", 0, 0, 0], ["Pt", "1c", 0.5, 0.5, 0], ["Al", "2e", 0, 0.5, 0.5]], "relaxed_in": "r²SCAN", "before_relaxation": {"source": "a calculated one from the Alexandria database", "space_group": "P4/mmm", "cell": {"a": 4.113, "c": 3.116}, "sites": [["Fe", "1a", 0, 0, 0], ["Pt", "1c", 0.5, 0.5, 0], ["Al", "2e", 0, 0.5, 0.5]]}}, "values": {"formation_energy_eV_per_atom": -0.663, "energy_above_hull_meV_per_atom": 99, "cohesive_energy_eV_per_atom": 5.05, "band_gap_eV": 0.0, "states_at_fermi_level_per_eV_per_atom": 0.27, "unenhanced_sommerfeld_coefficient_mJ_per_K2_per_mol_of_atoms": 0.65, "density_g_per_cm3": 9.35, "volume_Å3_per_atom": 13.53, "magnetic_order": "ferromagnetic", "kind_of_order_is_decided_in_this_method": true, "net_moment_μB_per_formula_unit": 2.03, "formation_energy_with_spin_orbit_eV_per_atom": -0.651, "band_gap_with_spin_orbit_eV": 0.0, "states_at_fermi_level_with_spin_orbit_per_eV_per_atom": 0.28, "dimensions_of_bonding": 3, "is_polar": false, "nearest_neighbours_Å": {"Fe–Al": 2.62, "Pt–Al": 2.62}, "neighbours": {"Fe": "8 Al at 2.62 Å and 4 Pt at 2.82 Å [cuboctahedron]", "Pt": "8 Al at 2.62 Å and 4 Fe at 2.82 Å [cuboctahedron]", "Al": "4 Fe at 2.62 Å, 4 Pt at 2.62 Å and 4 Al at 2.82 Å [cuboctahedron]"}, "shortest_distances_of_other_pairs_Å": {"Fe–Fe": 3.39, "Pt–Pt": 3.39}, "lowest_mixture_of_other_formulas": [{"formula": "Pt2Al3", "space_group": "P-3m1", "share_of_atoms": 0.625, "formation_energy_eV_per_atom": -1.083, "structure_is_from": "the Materials Project"}, {"formula": "Fe2Al", "space_group": "P-3m1", "share_of_atoms": 0.375, "formation_energy_eV_per_atom": -0.227, "structure_is_from": "Alexandria"}], "energy_above_that_mixture_meV_per_atom": 99}, "notes_on_the_results": {"notes": ["Another structure of this formula, one built by analogy with a form of RuPtAl₂, in space group Fm-3m, lies 24 meV per atom below the crystal. That structure has a formation energy of −0.687 eV per atom and 13.2 Å³ per atom, and is listed with 4 atoms in its primitive cell. On its own mesh of k-points, that structure's gap is zero in r²SCAN."]}, "run_times": {"relaxation_and_ground_state": ["The learned potential PET-OMat, first guess at the structure, which DFT may not use (4 atoms): 8 s on 4 vCPUs (AMD EPYC).", "Our DFT code, r²SCAN single point, 24 runs: from 7 s (4 atoms, 160 k-points, spin-polarised) to 27 s (16 atoms, 196 k-points, spin-polarised, light settings) on 4 vCPUs (AMD EPYC), summing to 5.0 min.", "Our DFT code, r²SCAN single point, 4 runs (spin-polarised): from 8 s (16 atoms, 224 k-points, light settings) to 27 s (16 atoms, 480 k-points) on 16 vCPUs (AMD EPYC), summing to 60 s.", "Our DFT code, r²SCAN relaxation, 4 runs (4 atoms): from 9 s (700 k-points, 4 steps) to 21 s (686 k-points, spin-polarised, 6 steps) on 4 vCPUs (AMD EPYC), summing to 55 s.", "Our DFT code, r²SCAN relaxation, 4 runs (spin-polarised): from 13 s (4 atoms, 3,744 k-points, 6 steps) to 24 s (16 atoms, 180 k-points, 6 steps) on 16 vCPUs (AMD EPYC), summing to 66 s.", "Our DFT code, r²SCAN single point, 2 runs (spin-polarised, light settings): 11 s (8 atoms, 400 k-points) and 14 s (4 atoms, 1,024 k-points) on 4 vCPUs (AMD EPYC).", "Our DFT code, r²SCAN single point with band energies (4 atoms, 3,744 k-points, bands at 356 k-points, spin-polarised): 11 s on 16 vCPUs (AMD EPYC).", "Our DFT code, r²SCAN single point with density of states (4 atoms, 2,662 k-points, spin-polarised): 28 s on 4 vCPUs (AMD EPYC).", "Our DFT code, r²SCAN+SOC single point with density of states (4 atoms, 2,662 k-points): 17 s on 16 vCPUs (AMD EPYC).", "Together these used 69 vCPU-minutes."]}}